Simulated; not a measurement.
{"formula": "Na3Tl3CoBr8", "space_group": "R-3m", "property": "magnetic ground state among collinear orders", "method": {"name": "r²SCAN+U+rVV10 (U = 2.3 eV on Co)", "program": "dft", "known_error": "On oxides and halides with a U in our tests, it told rightly whether a magnet has a net moment or is an antiferromagnet in 158 of 184, missed measured ordered moments by 0.3 μB on average, and gave an order to 10 of 11 that really have none. Its competing phases and elements may have used any of our builds. Put on one zero, their energies agreed within 0.13 meV per atom in nine of ten, but about one magnetic run in fifty ended in another state."}, "notes": ["The moments are spins alone, and a site's is that within a sphere whose radius is about 0.4 of its atom's shortest bond.", "The values with spin–orbit coupling rest on a further run, with no atom moved and the spins started along c. All the others leave it out.", "In our tests on five chlorides and bromides, the gap in r²SCAN with a U was up to 1.5 eV too narrow."], "caution": "Some of these results are doubtful; see the notes after them.", "values": {"magnetic_order": "antiferromagnetic", "kind_of_order_is_decided_in_this_method": true, "net_moment_μB_per_formula_unit": 0.0, "site_moments_μB": {"Co": [2.7, -2.7]}, "with_spin_orbit": {"sizes_of_spin_moments_μB": {"Co": 2.7}}, "without_it_on_the_same_k_points": {"sizes_of_spin_moments_μB": {"Co": 2.7}}, "list_of_orders": [{"order": "the ground state's order (spins opposed in 2/3 of the Co–Co pairs at 8.41 Å and 2/3 at 9.06 Å)", "energy_meV_per_magnetic_atom": -0.6}, {"order": "spins opposed in 2/3 of the Co–Co pairs at 8.41 Å and 1/3 at 9.06 Å", "energy_meV_per_magnetic_atom": -0.5}, {"order": "spins opposed in none of the Co–Co pairs at 8.41 Å and all at 9.06 Å", "energy_meV_per_magnetic_atom": -0.2}, {"order": "parallel spins", "energy_meV_per_magnetic_atom": 0}]}, "structure": {"cell": {"a": 8.406, "c": 22.946}, "sites": [["Na", "9d", 0.5, 0, 0.5], ["Tl", "9e", 0.5, 0, 0], ["Co", "3b", 0, 0, 0.5], ["Br", "6c", 0, 0, 0.2377], ["Br", "18h", 0.1507, 0.8493, 0.565]], "relaxed_in": "r²SCAN+U+rVV10 (U = 2.3 eV on Co)", "starting_structure": "a calculated one from the Alexandria database"}, "ground_state": {"method": "r²SCAN+U+rVV10", "program": "dft", "energy_above_hull_meV_per_atom": 45}, "notes_on_the_results": {"notes": ["By their coarse meshes of k-points, the list's energies can be several meV off.", "Spins are opposed in 2/3 of the Co–Co pairs at 8.41 Å and in 2/3 at 9.06 Å. The spins form alternating (012) layers, 6.1 Å apart. With its spins parallel, the net moment is 3.00 μB per formula unit, which counts the spin outside the spheres too. The spins lie 8.4 Å or more apart and hardly couple, so they would be paramagnetic at all but the lowest temperatures.", "This is the lowest state found from five collinear starts. The list's distances and energies, per Co, are from rougher runs with fewer k-points, on the structure relaxed from parallel spins. With the full k-points, and relaxed only where that promised a gain, this state lies 0.6 meV per Co below parallel spins. Relaxing this order promised next to no gain, so its structure is the one to which the parallel start relaxed. The list leaves out the state without moments, which lies at +2585.", "The electrons with a U may settle in several states, and this is the lowest that a search found in this cell."]}}